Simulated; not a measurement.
{"formula": "HfPd6Zn", "space_group": "P4/mmm", "property": "optical response and colour of a metal", "method": {"name": "r²SCAN", "program": "dft", "known_error": "In our tests on 21 metals, its reflectance near 633 nm missed the measured one by 4 percentage points in the median, but by 19 to 28 in copper, TiN and AuAl₂, and in an earlier test by 38 in VN."}, "notes": ["The spectrum is that of independent particles, without local fields or spin–orbit coupling. The free electrons' damping isn't calculated, but taken as 0.1 eV. The transitions between bands are smeared by 0.1 eV, and their lifetimes, which would smooth peaks and dips, are left out.", "A reflectance is a flat surface's at normal incidence, and the colour is that of its mirror reflection in daylight. They and ε are means over polarisations. The film is free-standing and has that mean ε, and the sunlight is AM1.5G. The sphere is far smaller than the wavelength, and a value for a range is a mean over photon energy.", "The lowest plasmon is taken as the first energy at which ε₁ rises through zero with an ε₂ under 2, or under 5 if that zero is sharp. The strongest peak of energy loss can lie far higher. Over 8 eV ε₁ often grazes zero, so the plasmon can be many eV wide, and another zero could have counted. Its energy hasn't been tested against measurement."], "values": {"unscreened_plasma_energy_of_free_electrons_eV": 4.23, "least_unscreened_plasma_energy_over_polarisations_eV": 4.1, "polarisation_of_plasmon_and_onset": "none, as they are those of the mean ε", "lowest_plasmon_eV": 9.87, "interband_onset_eV": null, "reflectance_percent": {"450 nm": 57, "550 nm": 59, "633 nm": 56, "650 nm": 55}, "permittivity_at_633_nm": {"ε1": 10, "ε2": 30}, "interband_ε2": {"0.5 eV": 34, "0.75 eV": 31, "1 eV": 28, "1.25 eV": 24, "1.5 eV": 19, "2 eV": 30, "3 eV": 20, "5 eV": 6.7}, "colour_CIELAB": {"L*": 81, "a*": -2, "b*": 1, "C*": 3}, "sunlight_absorbed_by_an_opaque_piece_percent": 43, "daylight_through_a_10_nm_film_percent": 15, "width_of_hyperbolic_range_eV": 0.0, "absorption_of_a_small_sphere_in_water_um2_per_um3": {"400 to 700 nm": 11, "700 to 1350 nm": 4.9}, "mean_interband_ε2_from_800_to_2500_nm": 27}, "structure": {"cell": {"a": 5.614, "c": 3.86}, "sites": [["Hf", "1a", 0, 0, 0], ["Pd", "2f", 0, 0.5, 0], ["Pd", "4k", 0.2528, 0.2528, 0.5], ["Zn", "1c", 0.5, 0.5, 0]], "relaxed_in": "r²SCAN", "starting_structure": "a calculated one from the Alexandria database"}, "ground_state": {"method": "r²SCAN", "program": "dft", "energy_above_hull_meV_per_atom": 15, "magnetic_order": "none"}, "notes_on_the_results": {"notes": ["The free electrons' plasma energy is 4.23 eV (4.1 across c and 4.5 along c). The mean ε₁ first rises through zero at 0.96 eV, but with an ε₂ of 31 that is too damped to count as a plasmon. The lowest zero that is sharp, or has little loss, is the plasmon at 9.87 eV.", "Up to 8 eV, the mean ε₂ of the transitions between bands has a local peak of 30 at 2.1 eV. It is already over 1 at 0.3 eV, the lowest energy that is looked at, so no onset is given. A clear window, in which it stays under 1 just above the plasmon, is looked for only where the plasmon lies under 5 eV.", "At 633 nm, depending on the polarisation, it reflects 58% across c and 51% along c, a contrast of 8 points by the unrounded values.", "The absorption of a small sphere of it in water has no strong, clear peak between 0.5 and 5 eV, but rises to 76 μm² per μm³ by 5 eV. The sphere's plasmon needs ε₁ near −3.5 and a small ε₂.", "From 1.04 eV to 1.58 eV, ε₁ is negative for one polarisation and positive for another, and that is the widest of several such stretches. But to count as hyperbolic it has to be larger in size than ε₂ in both, and no such range is 0.05 eV wide. Within that stretch it comes nearest at 1.24 eV, where ε is 7.1 + 22i across c and −5.1 + 31i along c."]}, "run_times": {"this_property": ["r²SCAN single point with independent-particle optics (8 atoms, 504 k-points, 252-point k-mesh for the optics, 147 bands, k·p interpolation between the k-points): 2.0 min on 4 vCPUs (AMD EPYC)."]}}